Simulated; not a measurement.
{"formula": "MgCdGe2As4", "space_group": "I-4", "property": "doping limits", "method": {"name": "r²SCAN+rVV10 supercells of the charged native defects, at one k-point, corrected for their size, and set against HSE06's band edges", "program": "VASP 6.6.1, with our DFT code for the band edges and the permittivity, and pydefect 0.10.1 for the correction", "known_error": "Where two crystals' limits differed by 0.75 eV or more, the one with the lower value had reached the higher measured carrier density in 26 of 26 p-type pairs, mostly against three oxides, and 36 of 47 n-type ones, and in wide gaps the limits can be too hopeful by 0.7 eV or more."}, "notes": ["The limits are from vacancies of Mg, Cd, Ge and As; interstitial Mg, Cd, Ge and As; the antisites As on Mg, As on Cd, As on Ge, Mg on As, Cd on As, Ge on Mg, Ge on Cd, Mg on Ge, Cd on Ge and Ge on As. Net charges are in brackets, with any spin. With its electrons paired, each is taken at its usual charges, or, if it has none, at growing charges of both signs, up to one that is too great for it, and beyond 4 only as far as its ions' full charges lead. Unpaired electrons are tried where one of those states has a level for them. A listed state needn't be the defect's stable one anywhere in the gap, and at a high charge may include carriers that the host traps beside it. The supercell has 48 atoms, and its images lie 10.9 Å apart. There, at one mean-value k-point, away from Γ, VASP relaxed 98 defect structures with PBEsol, and then, with r²SCAN+rVV10, each defect's best at each charge that it held. A relaxation stops, often at its first step in the second functional, once it is predicted to gain under 4 meV more in the first or 8 meV in the second, and that gain is counted. One that runs out of steps may have up to 50 meV left. The size correction (after Kumagai and Oba) uses a static permittivity of 13.7 to 13.9 by axis.", "A limit is the Fermi level at which the first of these native defects costs nothing, and says nothing of whether a dopant dissolves or is shallow."], "caution": "The crystal's structure or ground state is in some doubt; see the notes after the results.", "structure": {"cell": {"a": 5.949, "c": 11.142}, "sites": [["Mg", "2a", 0, 0, 0], ["Cd", "2c", 0, 0.5, 0.25], ["Ge", "2b", 0, 0, 0.5], ["Ge", "2d", 0, 0.5, 0.75], ["As", "8g", 0.2232, 0.2532, 0.6232]], "relaxed_in": "r²SCAN+rVV10", "starting_structure": "a calculated one from the Open Quantum Materials Database"}, "values": {"host_band_gap_eV": 1.11, "p_type_limit_above_valence_band_eV": 0.05, "n_type_limit_below_conduction_band_eV": -0.13, "growth_for_these_limits": "the only one that competing phases leave"}, "ground_state": {"method": "r²SCAN+rVV10", "program": "our DFT code", "energy_above_hull_meV_per_atom": 6, "magnetic_order": "none"}, "notes_on_the_results": {"notes": ["Aligned by the mean electrostatic potential, HSE06's valence-band top lies 0.16 eV below r²SCAN+rVV10's, and its conduction-band bottom 0.18 eV above r²SCAN+rVV10's, whose gap is 0.78 eV with the supercell's settings. The chemical potentials are bounded by the crystal's competing phases, calculated in our DFT code with r²SCAN+rVV10 at 0 K. Any lower form of its own formula is ignored. These energies put the crystal 6 meV per atom above its competing phases of other formulas, which is within the functional's error, so it is taken as level with them, which narrows the chemical potentials' range or fixes them.", "p-type limit: 0.05 eV, counted from the valence-band top into the gap. With the Fermi level there, Ge on Mg (2+) costs nothing. By HSE06's edges that is too near the edge to tell whether p-type doping is hindered. This is with chemical potentials, counted from the elements at 0 K, of −1.26 eV for Mg, −0.35 eV for Cd, −0.05 eV for Ge and −0.07 eV for As, in equilibrium with solid GeAs₂ from the Materials Project, solid GeAs from the Materials Project, solid Mg₃As₂ from the Materials Project and solid CdGeAs₂ from the Materials Project.", "In that growth, with the Fermi level at the valence-band top, the formation energies, in the order in which the donors would pin it, are −0.10 eV for Ge on Mg (2+), 0.05 eV for Ge on Cd (2+), 0.69 eV for interstitial Mg (2+), 1.10 eV for As on Mg (3+), 0.37 eV for As on Ge (+), 1.31 eV for As on Cd (3+), 0.89 eV for As on Mg (2+, spin 1/2), 0.99 eV for As on Cd (2+, spin 1/2), 0.54 eV for Ge on Mg (+, spin 1/2), 0.61 eV for Ge on Cd (+, spin 1/2), 1.27 eV for interstitial Cd (2+), 2.79 eV for interstitial Ge (4+), 2.11 eV for interstitial As (3+), 2.34 eV for interstitial Ge (3+, spin 1/2), 2.46 eV for the As vacancy (3+), 2.55 eV for Cd on As (3+), 1.78 eV for interstitial Ge (2+), 0.98 eV for As on Mg (+), 2.96 eV for Mg on As (3+), 1.99 eV for interstitial As (2+, spin 1/2), 2.00 eV for Cd on As (2+, spin 1/2), 1.01 eV for As on Cd (+), 2.28 eV for the As vacancy (2+, spin 1/2), 2.51 eV for Mg on As (2+, spin 1/2), 1.67 eV for Cd on As (+), 1.88 eV for the As vacancy (+), 1.89 eV for interstitial As (+), 1.99 eV for interstitial Mg (+, spin 1/2), 2.15 eV for interstitial Cd (+, spin 1/2), 2.25 eV for Mg on As (+) and 2.54 eV for interstitial Ge (+, spin 1/2). Where a defect costs more at a greater charge, by these energies it never takes that charge with the Fermi level in the gap. Ge on Mg (2+) has 4 As at 2.52 Å, where Mg had 4 As at 2.60 Å.", "n-type limit: −0.13 eV, counted from the conduction-band bottom into the gap, and so inside the band. Only with the Fermi level there would Mg on Ge (2−) cost nothing. By HSE06's edges that is too near the edge to tell whether n-type doping is hindered. This is in the same growth.", "In that growth, with the Fermi level at the conduction-band bottom, the formation energies, in the order in which the acceptors would pin it, are 0.27 eV for Mg on Ge (2−), 0.32 eV for the Mg vacancy (2−), 0.38 eV for Cd on Ge (2−), 0.46 eV for the Cd vacancy (2−), 2.14 eV for the Ge vacancy (4−), 0.64 eV for Ge on As (−), 1.96 eV for the Ge vacancy (3−, spin 1/2), 2.17 eV for the As vacancy (3−), 1.71 eV for the As vacancy (2−, spin 1/2), 3.08 eV for Cd on As (3−), 1.08 eV for Cd on Ge (−, spin 1/2), 4.39 eV for Cd on As (4−, spin 1/2), 1.10 eV for Mg on Ge (−, spin 1/2), 1.19 eV for the Mg vacancy (−, spin 1/2), 1.33 eV for the Cd vacancy (−, spin 1/2), 1.42 eV for the As vacancy (−), 4.83 eV for interstitial As (3−), 3.49 eV for interstitial As (2−, spin 1/2), 2.18 eV for Cd on As (−), 2.22 eV for interstitial As (−) and 2.99 eV for Mg on As (−). Where a defect costs more at a greater charge, by these energies it never takes that charge with the Fermi level in the gap. For a lower form of interstitial As (3−) there is only a rough estimate from PBEsol, by which it would pin the Fermi level later. Mg on Ge (2−) has 4 As at 2.52 Å, where Ge had 4 As at 2.43 Å.", "Mg on As (5+), Mg on As (4+), Cd on As (5+) and Cd on As (4+) are left out, since each doesn't hold that charge here, and takes electrons from the valence band or from distant atoms. Mg on As (3−), Mg on As (2−) and Cd on As (2−) are left out, since each doesn't hold that charge here, and gives electrons to the conduction band or to distant atoms. Whether a defect holds a charge was tested only in PBEsol or r²SCAN, so a state that is left out might be held with the Fermi level between r²SCAN's band edge and HSE06's. Both limits lie beyond r²SCAN's own band edges, so such a state could pin the Fermi level sooner. A hole or an electron in a wide orbital that is made of a band's own states is taken to move with that band's edge from r²SCAN to HSE06. The formation energies above include that change, which is 0.18 eV for interstitial Mg (+, spin 1/2), 0.16 eV for interstitial Ge (3+, spin 1/2), 0.32 eV for Mg on As (3+), 0.16 eV for Mg on As (2+, spin 1/2), 0.32 eV for Cd on As (3+), 0.16 eV for Cd on As (2+, spin 1/2), 0.16 eV for the Mg vacancy (−, spin 1/2), 0.16 eV for the Cd vacancy (−, spin 1/2), 0.16 eV for Mg on Ge (−, spin 1/2), 0.18 eV for Cd on As (4−, spin 1/2) and 0.16 eV for Cd on Ge (−, spin 1/2).", "The remaining notes are on the crystal's structure and ground state.", "At its size, the gap in r²SCAN+rVV10 is typically 20 to 40% too narrow, by our tests, and can be under half the real one."]}, "run_times": {"this_property": ["Our DFT code, r²SCAN single point, 2 runs (8 atoms): 10 s (4×4×4 k-mesh) and 13 s (200 k-points) on 4 vCPUs.", "Our DFT code, r²SCAN single point with band energies, 3 runs (8 atoms): from 9 s (128 k-points, bands at 3 k-points) to 23 s (128 k-points, bands at 97 k-points) on 4 vCPUs, summing to 45 s.", "Our DFT code, HSE06 single point with band energies (8 atoms, 75 k-points, bands at 2 k-points): 60 s on 16 vCPUs (AMD EPYC).", "Our DFT code, r²SCAN DFPT Γ-point phonons, permittivity and Born charges with their ground state (8 atoms, 200 k-points, further k-points of its own for the field's response): 2.7 min on 16 vCPUs (AMD EPYC).", "pydefect, finite-size charge corrections, 150 runs: 2 to 4 s each on 4 vCPUs, summing to 6.1 min.", "Its runs, timed or not, include those on the perfect crystal, and any on an element, but not those behind its hull of competing phases."]}}